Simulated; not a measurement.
{"formula": "RbAsClF3", "space_group": "P-1", "property": "band gap", "method": {"name": "HSE06, without phonons or spin–orbit coupling, but for the values that name the coupling", "program": "dft"}, "notes": ["Coordinates of k are in the reciprocal axes of the conventional cell."], "structure": {"cell": {"a": 4.626, "b": 7.546, "c": 8.301, "alpha": 112.45, "beta": 99.58, "gamma": 104.65}, "sites": [["Rb", "2i", 0.0164, 0.3322, 0.1867], ["As", "2i", 0.348, 0.1558, 0.7084], ["Cl", "2i", 0.4521, 0.7732, 0.5774], ["F", "2i", 0.2448, 0.7553, 0.1943], ["F", "2i", 0.2985, 0.1278, 0.9089], ["F", "2i", 0.3634, 0.4149, 0.8052]], "relaxed_in": "r²SCAN", "starting_structure": "a calculated one from the Open Quantum Materials Database"}, "values": {"band_gap_eV": 5.83, "gap_type": "indirect", "valence_top_at": "zone-boundary point k = (0, 0, 0.5)", "conduction_bottom_at": "zone-boundary point k = (0, 0.5, −0.5)", "least_direct_gap_eV": 5.93, "least_direct_gap_at": "zone-boundary point k = (0, 0.5, −0.5)", "band_gap_with_spin_orbit_eV": 5.82}, "ground_state": {"method": "r²SCAN", "program": "dft", "energy_above_hull_meV_per_atom": 0, "band_gap_eV": 5.0, "magnetic_order": "none"}, "notes_on_the_results": {"notes": ["The gap with spin–orbit coupling is HSE06's, less the 0.01 eV that the coupling takes from the gap in r²SCAN on this structure."], "on_the_method": {"known_error": "In our tests on ten ionic halides to which it gave 4 to 6 eV, HSE06 was 1.1 to 2.6 eV narrower than the measured band gap."}}, "run_times": {"this_property": ["HSE06 single point with band energies (12 atoms, 36 k-points, bands at 9 k-points): 17 s on 16 vCPUs (AMD EPYC).", "r²SCAN+SOC single point with band energies (12 atoms, 45 k-points, with a search for the band edges over many further k-points): 9 s on 16 vCPUs (AMD EPYC).", "Together these used 6.9 vCPU-minutes.", "Of these, the runs added for a study of the band edges with spin–orbit coupling (methods run: r²SCAN+SOC) used 2.4 vCPU-minutes.", "A calculation may also rest on runs that weren't added for it."]}}